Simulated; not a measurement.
{"formula": "Sr3Mg3Sn8", "space_group": "Immm", "property": "optical response and colour of a metal", "method": {"name": "r²SCAN", "program": "dft", "known_error": "In our tests on 21 metals, its reflectance near 633 nm missed the measured one by 4 percentage points in the median, but by 19 to 28 in copper, TiN and AuAl₂, and in an earlier test by 38 in VN."}, "notes": ["The spectrum is that of independent particles, without local fields or spin–orbit coupling. The free electrons' damping isn't calculated, but taken as 0.1 eV. The transitions between bands are smeared by 0.1 eV, and their lifetimes, which would smooth peaks and dips, are left out.", "A reflectance is a flat surface's at normal incidence, and the colour is that of its mirror reflection in daylight. They and ε are means over polarisations. The film is free-standing and has that mean ε, and the sunlight is AM1.5G. The sphere is far smaller than the wavelength, and a value for a range is a mean over photon energy. The dip is the lowest clear local minimum from 390 to 750 nm, and its place is only rough.", "The lowest plasmon is taken as the first energy at which ε₁ rises through zero with an ε₂ under 2, or under 5 if that zero is sharp. The strongest peak of energy loss can lie far higher. Over 8 eV ε₁ often grazes zero, so the plasmon can be many eV wide, and another zero could have counted. Its energy hasn't been tested against measurement.", "The remaining notes are on the crystal's structure and ground state.", "r²SCAN puts grey tin, the reference for Sn, about 0.1 eV per atom too far below white tin, the metal (against the real difference in Mehl et al., arXiv:2010.07168). So a metal's formation energy can be about 0.1 eV too high for each Sn atom, as our fit to measured intermetallics also finds, with a wide scatter. That changes its energy above the hull only where elemental Sn is a competing phase."], "structure": {"cell": {"a": 4.495, "b": 11.629, "c": 15.639}, "sites": [["Sr", "2a", 0, 0, 0], ["Sr", "4i", 0, 0, 0.2929], ["Mg", "2d", 0.5, 0, 0.5], ["Mg", "4h", 0, 0.2026, 0.5], ["Sn", "8l", 0, 0.3043, 0.1342], ["Sn", "8l", 0, 0.3618, 0.3487]], "relaxed_in": "r²SCAN", "starting_structure": "a calculated one from the Alexandria database"}, "values": {"unscreened_plasma_energy_of_free_electrons_eV": 4.37, "least_unscreened_plasma_energy_over_polarisations_eV": 3.53, "polarisation_of_plasmon_and_onset": "along c", "lowest_plasmon_eV": 12.3, "interband_onset_eV": null, "reflectance_percent": {"450 nm": 61, "550 nm": 62, "633 nm": 60, "650 nm": 60}, "permittivity_at_633_nm": {"ε1": -1.4, "ε2": 16}, "dip_in_reflectance": {"wavelength_nm": 720, "reflectance_percent": 58}, "interband_ε2": {"0.5 eV": 83, "0.75 eV": 44, "1 eV": 34, "1.25 eV": 26, "1.5 eV": 19, "2 eV": 16, "3 eV": 16, "5 eV": 4.3}, "plasmonic_quality_−ε1/ε2_at_633_nm": 0.09, "colour_CIELAB": {"L*": 83, "a*": -1, "b*": 1, "C*": 1}, "sunlight_absorbed_by_an_opaque_piece_percent": 35, "daylight_through_a_10_nm_film_percent": 24, "width_of_hyperbolic_range_eV": 0.0, "absorption_of_a_small_sphere_in_water_um2_per_um3": {"400 to 700 nm": 15, "700 to 1350 nm": 5.2}, "mean_interband_ε2_from_800_to_2500_nm": 37}, "ground_state": {"method": "r²SCAN", "program": "dft", "energy_above_hull_meV_per_atom": 129, "magnetic_order": "none"}, "notes_on_the_results": {"notes": ["The free electrons' plasma energy is 4.37 eV (3.5 along a, 4.4 along b and 5.0 along c). The plasmon is given for light polarised along c, where the crystal conducts best. With the transitions between bands, the lowest plasmon lies at 12.30 eV, where that polarisation's ε₁ rises through zero and ε₂, with the free electrons' part, is 0.24.", "Up to 8 eV, the mean ε₂ of the transitions between bands has a local peak of 19 at 2.6 eV. For light polarised along c, the ε₂ of the transitions between bands is already over 1 at 0.3 eV, the lowest energy that is looked at, so no onset is given. A clear window, in which it stays under 1 just above the plasmon, is looked for only where the plasmon lies under 5 eV.", "At 633 nm, by axis, ε is 11 + 15i along a, 2.3 + 25i along b and −18 + 9.2i along c. Depending on the polarisation, it reflects 44% along a, 56% along b and 81% along c, a contrast of 37 points.", "The absorption of a small sphere of it in water has no strong, clear peak between 0.5 and 5 eV, but rises to 106 μm² per μm³ by 5 eV. The sphere's plasmon needs ε₁ near −3.5 and a small ε₂.", "From 1.09 eV to 2.67 eV, ε₁ is negative for one polarisation and positive for another. But to count as hyperbolic it has to be larger in size than ε₂ in both, and no such range is 0.05 eV wide. Within that stretch it comes nearest at 2.09 eV, where ε is 14 + 17i along a, 0.09 + 26i along b and −14 + 8.0i along c."]}, "run_times": {"this_property": ["r²SCAN single point with independent-particle optics (14 atoms, 160 k-points, 80-point k-mesh for the optics, 214 bands, k·p interpolation between the k-points): 6.6 min on 4 vCPUs (Intel Xeon)."]}}